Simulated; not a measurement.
{"formula": "Ca2TiSnSi2O10", "space_group": "P-1", "property": "point defect", "of": {"defect": "Li on Ca's site"}, "method": {"name": "r²SCAN supercell at one k-point, searched from several starting structures in PBEsol, corrected for its size, and set against HSE06's band edges", "program": "VASP 6.6.1, with our DFT code for the band edges and the permittivity, and pydefect 0.10.1 for the correction", "known_error": "Twenty-four acceptors' levels were 0.26 eV from measured ones on average, and mostly too deep, and localised holes were up to 0.8 eV too deep; formation energies were 0.5 eV off for Schottky and Frenkel pairs, nearly all in halides, and a like calculation of neutral oxygen vacancies was 0.8 eV off."}, "notes": ["Charges from +1 to −1 were calculated, in a supercell of 80 atoms whose images lie 10.1 Å apart. There, at one mean-value k-point, away from Γ, VASP relaxed nine defect structures with PBEsol, and then, with r²SCAN, the best at each charge that the defect held. A relaxation stops, often at its first step in the second functional, once it is predicted to gain under 4 meV more in the first or 8 meV in the second, and that gain is counted. One that runs out of steps may have up to 50 meV left. The size correction (after Kumagai and Oba) uses a static permittivity of 11 to 21 by axis.", "This Li has no valence electron left to give once the defect's charge is −1, so at +1 the further holes are on the host's atoms. Only the nearest neighbours are listed, so longer bonds may be left out. In such a compound of Ti, HSE06's gap may be too wide as well as too narrow, and the levels' depths err with it. The edges' error also passes into the formation energies of charged states, and of those with a shallow or localised carrier.", "The remaining notes are on the crystal's structure and ground state.", "In a wide-gap oxide of Ti, V, Nb, Ta, Mo or W, the gap in r²SCAN is typically 0 to 15% below the measured edge of absorption, by our tests."], "caution": "Some of these results are doubtful; see the notes after them.", "structure": {"cell": {"a": 5.462, "b": 5.534, "c": 7.132, "alpha": 104.47, "beta": 103.35, "gamma": 106.02}, "sites": [["Ca", "2i", 0.3334, 0.6666, 0.2245], ["Ti", "1a", 0, 0, 0], ["Sn", "1b", 0, 0, 0.5], ["Si", "2i", 0.3211, 0.6837, 0.7513], ["O", "2i", 0.0799, 0.9243, 0.2405], ["O", "2i", 0.1001, 0.6843, 0.8735], ["O", "2i", 0.2682, 0.3871, 0.5994], ["O", "2i", 0.3222, 0.8879, 0.6206], ["O", "2i", 0.386, 0.2418, 0.0783]], "relaxed_in": "r²SCAN", "starting_structure": "a calculated one from the Materials Project"}, "values": {"host_band_gap_eV": 5.05, "stable_charges": [1, 0, -1], "transition_levels": [{"charges": "+1/0", "above_valence_band_eV": null, "below_conduction_band_eV": null}, {"charges": "0/-1", "above_valence_band_eV": 1.51, "below_conduction_band_eV": 3.53, "kind": "hole localised at the defect"}], "formation_energy_with_fermi_level_at_valence_band_top_eV": {"+1": 1.62, "0": 1.74, "-1": 3.26}, "formation_energy_with_fermi_level_in_mid_gap_eV": 0.73, "growth_for_these_energies": {"favours_the_defect": "most", "chemical_potentials_from_elements_at_0_K_eV": {"Li": -3.11, "Ca": -6.21}, "in_equilibrium_with": ["O₂ gas at 1000 K and 1 bar", "solid CaSnSiO₅ from the Materials Project", "solid SnO₂ from the Materials Project", "solid Li₂Si₂O₅ from the Materials Project"]}, "unpaired_electrons": {"+1": 0, "0": 1, "-1": 0}, "capture_of_a_carrier": {"charge_before": 0, "captures": "electron", "zero_phonon_line_eV": 3.53, "relaxation_energy_eV": 1.5, "mean_phonon_energy_meV": 62, "huang_rhys_factor": 24.1, "classical_barrier_to_nonradiative_capture_eV": 0.69, "emission_peak_if_radiative_eV": 2.04, "emission_width_at_300_K_eV": 0.79}}, "ground_state": {"method": "r²SCAN", "program": "our DFT code", "energy_above_hull_meV_per_atom": 1, "magnetic_order": "none"}, "notes_on_the_results": {"notes": ["Aligned by the mean electrostatic potential, HSE06's valence-band top lies 0.78 eV below r²SCAN's, and its conduction-band bottom 0.61 eV above r²SCAN's, whose gap is 3.66 eV with the supercell's settings. These values leave out spin–orbit coupling, which hardly changes the ground state's gap. Unless it is said below, a deep level stays put while those edges move, so its depth changes by that edge's shift.", "The level (+1/0) isn't settled, since if the localised hole comes out too deep, it comes out too near the valence band. The crossing (+1/−1) doesn't depend on that, and lies 0.82 eV above the valence-band top. At the level (0/−1) the hole is localised on a single O (one with 1 Li, 1 Sn and 1 Ti neighbours). Its energy is taken from the orbital that it empties, in the distorted cell with that orbital filled, since r²SCAN would spread it out, and moves with the valence-band top from r²SCAN to HSE06.", "At a charge of −1, it has 4 O at 2.04 to 2.17 Å, where Ca had 6 O at 2.25 to 2.57 Å (of which 3 O are now 2.93 to 3.33 Å away), and lies 0.8 Å off the site. At a charge of +1, it has 5 O at 2.13 to 2.32 Å, where Ca had 6 O at 2.25 to 2.57 Å (of which 1 O is now 2.88 Å away), and lies 0.3 Å off the site, and 2 O atoms have moved 0.7 to 0.8 Å off their sites, and two O have formed a bond of 1.53 Å. At a charge of 0 the defect has the localised hole. 80% of its orbital is on one O, with 7% on another O nearby. The first O's bond to Ti, of 1.84 Å, lengthens by 0.26 Å, its bond to Sn, of 1.98 Å, lengthens by 0.06 Å, and its bond to Li, of 2.04 Å, lengthens by 0.01 Å.", "These energies put the crystal 1 meV per atom above its competing phases of other formulas, which is within the functional's error, so it is taken as level with them, which narrows the chemical potentials' range or fixes them.", "At a charge of 0 the defect can capture an electron from the conduction-band bottom, which frees 3.53 eV. The atoms then move, by 3.0 amu^½ Å in mass-weighted distance, and give 1.50 eV to phonons, so the emission peaks at 2.04 eV. Of that relaxation, 0.41 eV is the correction for the cell's size, mostly for the ions' polarisation beyond it. The motion and its forces are only those within the cell. By the forces that set off that motion, the phonons' mean energy is 62 meV, and so the Huang–Rhys factor is 24. That makes the band 0.72 eV wide at half its height in the cold, and 0.79 eV at 300 K. The two states' parabolas cross 0.69 eV up, which is the classical barrier to capture without light. Any error in HSE06's gap passes into these energies. Stiff modes rule the phonons' mean energy, so the Huang–Rhys factor is a lower bound. The electron is taken from its band's edge, though by this method it first traps itself in this crystal, by 0.92 eV, which would lower the zero-phonon line by as much. In our tests in GaN, this method's emission peaks were 0.15 to 0.9 eV too low.", "By this method a hole also traps itself in the perfect crystal, by 1.06 eV, so no more than the rest of its depth binds it to the defect.", "These numbers aren't settled, and are only for information. Counted from the valence-band top, the runs put the level (+1/0) at 0.12 eV.", "O₂ is taken as no richer than at 1000 K and 1 bar, and all else is at 0 K. With the Fermi level less than 1.79 eV below the conduction-band bottom its energy is below zero, so it would form until it had pushed the Fermi level back."]}, "run_times": {"this_property": ["Our DFT code, r²SCAN single point (16 atoms, 60 k-points): 14 s on 4 vCPUs (Intel Xeon).", "Our DFT code, HSE06 single point with band energies (16 atoms, 36 k-points, bands at 6 k-points): 74 s on 16 vCPUs (AMD EPYC).", "Our DFT code, r²SCAN single point with band energies (16 atoms, 120 k-points, bands at 4 k-points): 10 s on 16 vCPUs (AMD EPYC).", "Our DFT code, r²SCAN DFPT Γ-point phonons, permittivity and Born charges with their ground state (16 atoms, 60 k-points, further k-points of its own for the field's response): 32 s on 16 vCPUs (AMD EPYC).", "pydefect, finite-size charge corrections, 19 runs: 2 to 4 s each on 4 vCPUs (AMD EPYC), summing to 57 s.", "Its runs, timed or not, include those on the perfect crystal, and any on an element, but not those behind its hull of competing phases."]}}